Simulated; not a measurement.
{"formula": "CsTaS3", "space_group": "Pnma", "property": "relaxed structure and formation energy", "method": {"name": "r²SCAN+rVV10", "program": "dft"}, "notes": ["The values with spin–orbit coupling rest on a further run, with no atom moved. All the others leave it out.", "The hull is built from a list of measured and predicted phases of these elements, in the same method. Most of those were relaxed by a learned potential and then loosely by DFT, which in a few left the potential's cell as it was.", "In our tests the cohesive energies of 22 transition metals missed by 0.4 eV per atom on average, and a compound carries its elements' errors in proportion.", "A label such as S1 counts that element's sites, in the structure's order.", "The formation energy is relative to bcc Cs, bcc Ta and orthorhombic S₈.", "The gap in r²SCAN+rVV10 is typically 20 to 30% too narrow, by our tests."], "values": {"formation_energy_eV_per_atom": -1.374, "energy_above_hull_meV_per_atom": 0, "cohesive_energy_eV_per_atom": 5.04, "band_gap_eV": 1.4, "gap_is_direct": true, "least_direct_gap_eV": 1.4, "density_g_per_cm3": 4.73, "volume_Å3_per_atom": 28.82, "magnetic_order": "none", "formation_energy_with_spin_orbit_eV_per_atom": -1.372, "band_gap_with_spin_orbit_eV": 1.39, "least_direct_gap_with_spin_orbit_eV": 1.39, "dimensions_of_bonding": 3, "is_polar": false, "nearest_neighbours_Å": {"Ta–S": 2.21, "Cs–S": 3.53}, "neighbours": {"Cs": "12 S at 3.53 to 4.28 Å and 3 Ta (1 at 4.26 and 2 at 4.33 Å) [distorted CsS₁₂ anticuboctahedron]", "Ta": "5 S (1 at 2.21, 2 at 2.39 and 2 at 2.47 Å) [TaS₅ square pyramid]", "S1": "1 Ta at 2.21 Å and 4 Cs (1 at 3.53, 1 at 3.55 and 2 at 3.67 Å)", "S2": "2 Ta at 2.39 and 2.47 Å (84° apart) and 4 Cs at 3.57 to 4.28 Å"}, "shortest_distances_of_other_pairs_Å": {"Ta–Ta": 3.24}, "lowest_mixture_of_other_formulas": [{"formula": "Cs3TaS4", "space_group": "Pnma", "share_of_atoms": 0.48, "formation_energy_eV_per_atom": -1.55, "structure_is_from": "the Materials Project"}, {"formula": "TaS3", "space_group": "P2_1/m", "share_of_atoms": 0.32, "formation_energy_eV_per_atom": -0.964, "structure_is_from": "the Materials Project"}, {"formula": "CsTa3S6", "space_group": "P-62m", "share_of_atoms": 0.2, "formation_energy_eV_per_atom": -1.39, "structure_is_from": "our own calculations"}], "energy_above_that_mixture_meV_per_atom": -44}, "structure": {"cell": {"a": 6.167, "b": 7.209, "c": 12.965}, "sites": [["Cs", "4c", 0.1979, 0.25, 0.0754], ["Ta", "4c", 0.0369, 0.25, 0.7111], ["S", "4c", 0.1968, 0.25, 0.5586], ["S", "8d", 0.2402, 0.0224, 0.8033]], "relaxed_in": "r²SCAN+rVV10", "before_relaxation": {"source": "a calculated one from the Alexandria database", "space_group": "P2_1/c", "cell": {"a": 7.671, "b": 13.798, "c": 6.435, "beta": 90.3}, "sites": [["Cs", "4e", 0.247, 0.0646, 0.2502], ["Ta", "4e", 0.2526, 0.7053, 0.1757], ["S", "4e", 0.0373, 0.7221, 0.8922], ["S", "4e", 0.2517, 0.5472, 0.2487], ["S", "4e", 0.4705, 0.7258, 0.8994]]}}, "notes_on_the_results": {"notes": ["DFT reaches this structure both by itself and after a learned potential has taken the relaxation's first steps. No distortion of lower symmetry was looked for, except any that an order of spins or orbitals brings, so the crystal may be unstable against one.", "The crystal's relaxation began in space group P2_1/c with 20 atoms in the primitive cell, and ended within 0.03 Å of the higher symmetry of space group Pnma.", "Through its 5 S, Ta shares edges with 2 Ta. That count leaves out Cs.", "No moments survive from a start with parallel spins.", "The band gap is direct, at Γ."], "on_the_method": {"known_error": "On compounds with a large volume per atom in our tests, it missed measured formation enthalpies by 0.06 eV per atom and volumes by 1.7% on average. Its competing phases and elements may have used any of our builds. Put on one zero, their energies agreed within 0.13 meV per atom in nine of ten, but about one magnetic run in fifty ended in another state."}}, "run_times": {"relaxation_and_ground_state": ["The learned potential PET-MAD, first guess at the structure, which DFT may not use (20 atoms): 12 s on 4 vCPUs (AMD EPYC).", "r²SCAN+rVV10 single point, 2 runs (20 atoms, spin-polarised): 7 s (18 k-points) and 9 s (16 k-points) on 16 vCPUs (AMD EPYC).", "r²SCAN+rVV10 single point (20 atoms, 12 k-points): 11 s on 4 vCPUs (Intel Xeon).", "r²SCAN+rVV10 relaxation, 4 runs (20 atoms): from 7 s (12 k-points, 2 steps) to 23 s (72 k-points, 2 steps) on 16 vCPUs, summing to 69 s.", "r²SCAN+rVV10 single point with band energies (20 atoms, 16 k-points, bands at 74 k-points): 19 s on 16 vCPUs (Intel Xeon).", "r²SCAN+rVV10 single point with band energies (20 atoms, 16 k-points, bands at 5 k-points): 27 s on 4 vCPUs (Intel Xeon).", "r²SCAN+rVV10+SOC single point with band energies, 2 runs (20 atoms, 12 k-points, bands at 12 k-points): 14 s each on 16 vCPUs (AMD EPYC).", "Together these used 39 vCPU-minutes."]}}